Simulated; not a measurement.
{"formula": "CaGeN2", "space_group": "I-42d", "property": "surface energy and band edges", "of": {"face": "(1 1 0)", "termination": "N, with CaGe at 0.30 Å beneath it as cut"}, "method": {"name": "r²SCAN on a slab, with HSE06 for the band edges that are marked so", "program": "dft", "known_error": "In our tests on ten faces, ionisation energies were on average 0.4 eV off in HSE06 and 0.8 in r²SCAN, and up to 1.1 and 1.7 too low (MgO), and seven faces' affinities 0.3 and 0.4 eV off on average, and up to 0.9 and 1.2; the surface energy is untested."}, "notes": ["The band edges are the crystal's own, and leave out the face's states in the gap.", "The slab is bare and stoichiometric. A learned potential (PET-OMat) chose its cut and starting positions, from which r²SCAN relaxed it, with its middle held. A reconstruction may have been missed.", "The remaining notes are on the crystal's structure and ground state.", "A real form can lie above another if it is made at high pressure or temperature. DFT can also misrank two forms, as r²SCAN puts rutile above anatase, and hcp Co above bcc.", "The gap in r²SCAN is typically 20 to 30% too narrow, by our tests."], "caution": "The crystal's structure or ground state is in some doubt; see the notes after the results.", "structure": {"cell": {"a": 5.419, "c": 7.157}, "sites": [["Ca", "4a", 0, 0, 0], ["Ge", "4b", 0, 0, 0.5], ["N", "8d", 0.3295, 0.25, 0.125]], "relaxed_in": "r²SCAN", "starting_structure": "a calculated one from the Materials Project", "slab": {"atoms": 40, "thickness_A": 19.2, "surface_cell": {"a": 5.24, "b": 5.24, "gamma": 93.9}}}, "values": {"surface_energy_J_per_m2": 1.47, "ionisation_energy_eV": 4.53, "electron_affinity_eV": 1.19, "ionisation_energy_hse06_eV": 4.96, "electron_affinity_hse06_eV": 0.94, "gap_at_face_eV": 2.46, "empty_surface_states_below_conduction_bottom_eV": 0.89, "tensile_surface_stress_averaged_over_directions_N_per_m": 0.9, "outer_atoms_move_out_from_slab_middle_A": {"N": 0.02}}, "ground_state": {"method": "r²SCAN", "program": "dft", "energy_above_hull_meV_per_atom": 7, "magnetic_order": "none"}, "notes_on_the_results": {"notes": ["The cut breaks 7.3 Ca–N (2.41 Å) and 7.3 Ge–N (1.87 Å) bonds per nm², besides 7.3 Ca–N (3.15 Å) contacts, for the two new faces together.", "The remaining notes are on the crystal's structure and ground state.", "The crystal lies 7 meV per atom above another structure of this formula, one from our own calculations in space group Pca2_1."]}, "run_times": {"this_property": ["The learned potential PET-OMat, first guess at the structure, which DFT may not use (8 atoms): 10 s on 4 vCPUs (AMD EPYC).", "The learned potential PET-OMat, screening and relaxations of candidate slabs, 3 runs (at most 128 atoms): from 74 s (1 face) to 7.7 min (13 faces) on 16 vCPUs, summing to 10 min.", "r²SCAN relaxation in a fixed cell, 6 runs (cell with vacuum): from 25 s (32 atoms, 9 k-points, 8 steps) to 83 s (48 atoms, 20 k-points, 11 steps) on 16 vCPUs, summing to 4.5 min.", "r²SCAN single point, 7 runs: from 7 s (8 atoms, 112 k-points) to 47 s (48 atoms, 6 k-points, cell with vacuum) on 4 vCPUs, summing to 2.9 min.", "r²SCAN single point, 5 runs (cell with vacuum): from 23 s (40 atoms, 16 k-points) to 50 s (80 atoms, 12 k-points) on 16 vCPUs, summing to 2.7 min.", "r²SCAN single point with band energies, 3 runs (cell with vacuum): from 60 s (40 atoms, 16 k-points, bands at 38 k-points) to 2.3 min (80 atoms, 12 k-points, bands at 22 k-points) on 16 vCPUs (AMD EPYC), summing to 5.0 min.", "r²SCAN single point with band energies (8 atoms, 75 k-points, bands at 1 k-point): 6 s on 4 vCPUs (AMD EPYC).", "HSE06 single point with band energies (8 atoms, 75 k-points, bands at 1 k-point): 14 s on 16 vCPUs (Intel Xeon).", "HSE06 single point, 3 runs (cell with vacuum): from 2.4 min (24 atoms, 9 k-points) to 21 min (48 atoms, 6 k-points) on 16 vCPUs (AMD EPYC), summing to 29 min.", "Together these used 14 vCPU-hours.", "These runs were for 3 cuts of its faces together."]}}